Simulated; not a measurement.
{"formula": "Ti7Al6", "space_group": "R-3m", "property": "electric field gradients and quadrupole couplings", "method": {"name": "r²SCAN", "program": "dft", "known_error": "In our tests on 74 crystals, none a known magnet or with a U, 83 quadrupole couplings lay typically 10% from the measured ones, but small ones can be far off, and in four salts with nearly degenerate d orbitals Fe's Mössbauer splittings were mostly 1.6 to 3 times too large."}, "notes": ["The gradients are for atoms at rest. Vzz is the tensor's principal value of largest size. A coupling is the size of eQVzz/h, for the isotope's tabulated quadrupole moment Q (Stone, IAEA, INDC(NDS)-0833, 2021). A site's number counts its element's sites in the structure's order.", "The gradients are those of the magnetic state, whose order, uneven filling of the orbitals or slight distortion can give a site a gradient or an asymmetry that the structure's symmetry forbids. Where it makes a site's atoms differ, the largest is given. An NQR line leaves out the hyperfine field of that order, which would split it.", "The remaining notes are on the crystal's structure and ground state.", "r²SCAN can give a metal moments that are too large, or that the real one lacks, and can choose the wrong order."], "caution": "Some of these results are doubtful; see the notes after them.", "values": {"sites": {"Ti1": {"Vzz_1e21_V_per_m2": -0.4, "asymmetry": 0.0, "isotope": "49Ti", "quadrupole_coupling_size_MHz": 2.4, "highest_NQR_line_MHz": 0.515}, "Ti2": {"Vzz_1e21_V_per_m2": 1.67, "asymmetry": 0.0, "isotope": "49Ti", "quadrupole_coupling_size_MHz": 9.98, "highest_NQR_line_MHz": 2.14}, "Ti3": {"Vzz_1e21_V_per_m2": 0.94, "asymmetry": 0.0, "isotope": "49Ti", "quadrupole_coupling_size_MHz": 5.59, "highest_NQR_line_MHz": 1.2}, "Ti4": {"Vzz_1e21_V_per_m2": 5.46, "asymmetry": 0.0, "isotope": "49Ti", "quadrupole_coupling_size_MHz": 32.6, "highest_NQR_line_MHz": 6.98}, "Al": {"Vzz_1e21_V_per_m2": -2.05, "asymmetry": 0.09, "Vzz_axis": "towards a neighbouring Ti", "isotope": "27Al", "quadrupole_coupling_size_MHz": 7.26, "highest_NQR_line_MHz": 2.18}}}, "structure": {"cell": {"a": 5.187, "c": 27.519}, "sites": [["Ti", "3a", 0, 0, 0], ["Ti", "6c", 0, 0, 0.1683], ["Ti", "6c", 0, 0, 0.3493], ["Ti", "6c", 0, 0, 0.4576], ["Al", "18h", 0.1652, 0.8348, 0.7457]], "relaxed_in": "r²SCAN", "starting_structure": "a calculated one from the Open Quantum Materials Database"}, "ground_state": {"method": "r²SCAN", "program": "dft", "energy_above_hull_meV_per_atom": 71, "magnetic_order": "ferrimagnetic"}, "notes_on_the_results": {"notes": ["Among the atoms of Al, Vzz lies along 3 different directions.", "By Löwdin's projections, Al's p orbital along the axis of Vzz holds 1.00 electrons, and the two across it 0.82 each on average. These counts move charge from anions to cations, so they compare only between sites with like neighbours, and to about 0.03 electron. In our tests an imbalance of under 0.2 electron followed the gradient poorly.", "At Ti1, Ti2, Ti3 and Ti4, a coarser mesh of k-points may change the gradient by up to a quarter, or by 0.04 × 10²¹ V/m² where it is small."]}, "run_times": {"this_property": ["r²SCAN single point with electric field gradients, 2 runs (13 atoms, spin-polarised): 36 s (500 k-points) and 37 s (864 k-points) on 16 vCPUs (Intel Xeon).", "r²SCAN single point (13 atoms, 500 k-points, spin-polarised): 34 s on 16 vCPUs (Intel Xeon).", "Together these used 29 vCPU-minutes."]}}